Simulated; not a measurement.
{"formula": "CaSeO3", "space_group": "P2_1/c", "property": "effective masses", "method": {"name": "r²SCAN+rVV10 without spin–orbit coupling or phonons, as the bare bands' conductivity masses, averaged over each edge's carriers at 300 K", "program": "The DFT code and BoltzTraP2 26.3.1", "known_error": "In our tests against HSE06 with spin–orbit coupling, r²SCAN's mean masses were 8% off for the electrons of 12 semiconductors and 13% off for the holes of nine, which were mostly too light."}, "notes": ["The layers lie in the bc plane.", "A carrier's mass is the harmonic mean over directions.", "The distance to the next band is the least at one k-point, among the states within 0.1 eV of the edge.", "Coordinates of k are in the reciprocal axes of the conventional cell.", "The remaining notes are on the crystal's structure and ground state.", "A crystal with this formula and space group has been made, but this one began from another, predicted structure, and needn't have the same arrangement of atoms.", "The gap in r²SCAN+rVV10 is typically 20 to 30% too narrow, by our tests."], "values": {"electron_mass_mₑ": 2.3, "electron_masses_by_direction_mₑ": {"at 22° from [101]": 1.8, "along b": 2.1, "at 6° from [10−1]": 3.7}, "electron_mass_within_layers_mₑ": 2.5, "electron_density_of_states_mass_mₑ": 2.8, "effective_density_of_conduction_states_at_300_K_per_cm3": 1.1e+20, "conduction_bottom_at": "Γ", "distance_to_the_next_conduction_band_eV": 0.33, "hole_mass_mₑ": 2.1, "hole_masses_by_direction_mₑ": {"at 15° from the normal to the bc plane": 1.4, "at 15° from c": 2.6, "along b": 3.2}, "hole_mass_within_layers_mₑ": 2.8, "hole_density_of_states_mass_mₑ": 2.1, "effective_density_of_valence_states_at_300_K_per_cm3": 7.5e+19, "valence_top_at": "zone-boundary point k = (0.5, 0, 0)", "distance_to_the_next_valence_band_eV": 0.28}, "structure": {"cell": {"a": 6.287, "b": 6.371, "c": 8.251, "beta": 101.25}, "sites": [["Ca", "4e", 0.0617, 0.1574, 0.2021], ["Se", "4e", 0.3189, 0.6593, 0.0987], ["O", "4e", 0.0952, 0.6761, 0.5817], ["O", "4e", 0.2399, 0.0254, 0.7241], ["O", "4e", 0.2611, 0.5565, 0.9071]], "relaxed_in": "r²SCAN+rVV10", "starting_structure": "a calculated one from the Alexandria database"}, "ground_state": {"method": "r²SCAN+rVV10", "program": "dft", "energy_above_hull_meV_per_atom": 57, "magnetic_order": "none"}, "notes_on_the_results": {"notes": ["The remaining notes are on the crystal's structure and ground state.", "The crystal lies 57 meV per atom above another structure of this formula, one from the Materials Project in space group P2_1/c too but with its atoms arranged differently."]}, "run_times": {"this_property": ["r²SCAN+rVV10 single point with band energies, 6 runs (20 atoms, 30 k-points): from 7 s (bands at 19 k-points) to 24 s (bands at 320 k-points) on 16 vCPUs (AMD EPYC), summing to 1.8 min.", "r²SCAN+rVV10 single point with band energies (20 atoms, 30 k-points, bands at 1 k-point): 11 s on 4 vCPUs (AMD EPYC).", "BoltzTraP2, band interpolation and Boltzmann transport (20 atoms, 4 bands, 517 irreducible k-points): 24 s on 4 vCPUs (AMD EPYC).", "Together these used 30 vCPU-minutes."]}}